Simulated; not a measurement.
{"formula": "ZrCoSb", "space_group": "F-43m", "property": "relaxed structure and ground state", "method": {"name": "PBE+D3", "program": "dft", "in_general": "The crystal is relaxed with density functional theory in a plane-wave PAW code, using PBE+D3, with spin. That is PBE, a GGA functional, with the D3(BJ) correction for dispersion forces. DFT starts from a learned potential's guess (PET-MAD or PET-OMat) where that lies near the starting structure, and from the starting structure too where the guess goes far. A few collinear magnetic orders are tried wherever a moment survives, and the relaxation keeps the starting symmetry unless such an order lowers it. All this is at 0 K, for perfectly ordered crystals, without zero-point energy, spin–orbit coupling or a Hubbard U."}, "values": {"volume_Å3_per_atom": 18.27, "density_g_per_cm3": 8.24, "formation_energy_eV_per_atom": -0.814, "band_gap_eV": 1.09, "least_direct_gap_eV": 1.79, "magnetic_order": "none"}, "structure": {"cell": {"a": 6.03}, "sites": [["Zr", "4a", 0, 0, 0], ["Co", "4c", 0.25, 0.25, 0.25], ["Sb", "4b", 0.5, 0.5, 0.5]], "relaxed_in": "PBE+D3", "starting_structure": "a calculated one from the Open Quantum Materials Database", "before_relaxation": {"space_group": "F-43m", "cell": {"a": 6.069}, "sites": [["Zr", "4a", 0, 0, 0], ["Co", "4c", 0.25, 0.25, 0.25], ["Sb", "4b", 0.5, 0.5, 0.5]]}}, "notes_on_the_results": {"notes": ["Relaxed ZrCoSb: space group F-43m, 3 atoms in the primitive cell, 18.27 Å³ per atom, 8.24 g/cm³", "Neighbours: Zr has 4 Co at 2.61 Å and 6 Sb at 3.01 Å. Co has 4 Sb at 2.61 Å and 4 Zr at 2.61 Å. Sb has 4 Co at 2.61 Å and 6 Zr at 3.01 Å.", "Formation energy: −0.814 eV per atom, from hcp Zr (space group P6_3/mmc), ferromagnetic hcp Co (space group P6_3/mmc) and rhombohedral Sb (space group R-3m).", "Magnetism: no moments survive from a start with parallel spins.", "Band gap (PBE+D3): 1.09 eV, indirect, from L to X. The least direct gap is 1.79 eV, at a point near k = (1, 0.12, 0.02). Here k is in the reciprocal axes of the conventional cell."]}, "run_times": {"this_calculation": ["The learned potential PET-OMat, first guess at the structure, which DFT may not use (3 atoms): 7 s on 4 vCPUs (Intel Xeon).", "PBE+D3 single point, 2 runs (3 atoms): 4 s (6×6×6 k-mesh, spin-polarised) and 4 s (9×9×9 k-mesh) on 4 vCPUs (Intel Xeon).", "PBE+D3 relaxation (3 atoms, 6×6×6 k-mesh, 4 steps): 4 s on 4 vCPUs (Intel Xeon).", "PBE+D3 single point with band energies, 4 runs (3 atoms, 6×6×6 k-mesh): from 2 s (bands at 47 k-points) to 4 s (bands at 19 k-points) on 4 vCPUs, summing to 11 s.", "s-dftd3, D3 dispersion energies at several volumes (3 atoms): 1 s on 4 vCPUs (Intel Xeon).", "Together these used 2.1 vCPU-minutes."]}}